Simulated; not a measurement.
{"material": "amorphous In₄₅Sn₂₄Ga₂₁Ge₁₀ oxide", "family": "amorphous oxide semiconductors", "design": {"base": "In", "second": "Ge", "second_percent": 10, "third": "Ga", "third_percent": 21, "fourth": "Sn", "fourth_percent": 24}, "nominal_atomic_percent": {"Ga": 7.87, "Ge": 3.75, "In": 16.85, "O": 62.55, "Sn": 8.99}, "method": "One cell of this glass, which learned potentials quenched from the melt and DFT then relaxed. One cell's values scatter about the glass's. Springs kept the hot anions from pairing. So fast a quench leaves more disorder than a real glass has, and the composition may really crystallise or unmix. VASP then calculated the cells in r²SCAN+rVV10 at one k-point, without spin. A cell counts as relaxed if no force is over 0.15 eV/Å. A learned potential proposes how the ions follow a strain or a field, and directions in which it slides are pinned. That can leave one cell's modulus a fifth too high. The moduli are Voigt's averages, an upper bound. Neighbours are counted within 1.32 times the cation's usual distance to its three nearest anions, and their means are over the cations. The mean bond length averages each kind of bond's median. The formation energy is from the elements' crystals and molecules, whose runs had their own cutoff and k-meshes, with no correction. The electrons' responses are plain r²SCAN's. ε∞ is from our DFT code, by perturbation theory on a 3×3×3 mesh, with the cells as VASP had relaxed them. The ions' part of κ is VASP's, with Born charges from a finite field at one k-point. The spectrum is VASP's, of independent electrons on a 3×3×3 mesh, with the empty bands raised by HSE06's shift. Tauc's line is fitted where α is 30,000 to 200,000 per cm, and no gap is given where it ends well below the cells' lowest transitions. The index is at 633 nm, from our DFT code's ε∞, with that spectrum's dispersion.", "check_against_measurements": {"summary": "Against measurements on dense films and bulk glasses of oxides and oxynitrides, this method's mean error, and its root-mean-square error in a change, were: density 1% low and 5% (45 cases); Young's modulus 18% low and 21% (29 cases); index 1% high and 3% (34 cases); dielectric constant κ 3% low and 37% (76 cases); Tauc gap 13% low and 23% (31 cases, and 1 with no value). Over amorphous materials of all sorts, they were 1% high and 2% for 50 bond lengths, and 1% high and 13% for 53 coordination numbers. No formation energy or thermal conductivity was compared. Those cases had ε∞ from VASP's finite field at one k-point, so the index and κ with our DFT code's ε∞ haven't been compared with measurements.", "properties": {"density": {"bar": "met", "least_change_taken_as_resolved": "12%"}, "Young's modulus": {"bar": "missed, with an error in a change of 21% (23% among films), against a bar of 11% and 64% for predicting no change", "least_change_taken_as_resolved": "26%"}, "refractive index": {"bar": "missed, with an error in a change of 4.1% among films, against a bar of 3.5% and 19% for predicting no change", "least_change_taken_as_resolved": "7%"}, "dielectric constant κ": {"bar": "missed, with an error in a change of 37% (45% among films), against a bar of 15% and 90% for predicting no change", "least_change_taken_as_resolved": "57%"}, "mean bond length": {"bar": "missed, with an error in a change of 2.7% among films, against a bar of 2% and 22% for predicting no change", "least_change_taken_as_resolved": "4%"}, "mean coordination number": {"bar": "missed, with an error in a change of 13% (15% among films), against a bar of 10% and 69% for predicting no change", "least_change_taken_as_resolved": "17%"}}}, "atoms_in_the_cell": {"Ga": 8, "Ge": 4, "In": 18, "O": 65, "Sn": 9}, "density_g_per_cm3": 6.194, "youngs_modulus_gpa": 108.586, "mean_coordination": 5.385, "mean_bond_length_angstrom": 2.052, "formation_energy_ev_per_atom": -1.807, "static_dielectric_constant": 13.521, "refractive_index": 2.07, "bulk_modulus_gpa": 106.033, "shear_modulus_gpa": 40.843, "electronic_dielectric_constant": 4.088, "hse06_gap_between_levels_at_gamma_ev": 2.474, "failures": [], "structure_from_the_learned_potential": {"cubic_cell_side_angstrom": 11.037, "positions_angstrom": {"Ga": [[7.571, 3.628, 1.202], [3.498, 0.043, 6.818], [6.179, 4.092, 9.205], [0.358, 4.561, 11.007], [1.681, 2.559, 1.827], [8.368, 6.397, 0.698], [5.405, 7.12, 10.982], [2.679, 10.118, 9.565]], "Ge": [[7.226, 9.567, 3.9], [10.8, 6.672, 2.065], [2.424, 2.379, 4.964], [0.475, 1.311, 7.526]], "In": [[10.318, 8.898, 0.124], [0.375, 9.148, 8.023], [4.547, 8.246, 7.758], [6.971, 6.326, 3.248], [2.355, 8.198, 5.236], [0.176, 0.959, 10.864], [5.593, 0.841, 9.065], [8.405, 1.418, 3.824], [6.937, 5.832, 6.422], [3.727, 4.933, 6.627], [4.251, 0.875, 0.985], [2.877, 2.773, 9.496], [6.402, 2.329, 6.399], [8.965, 2.982, 8.986], [4.036, 4.704, 0.666], [2.038, 7.198, 10.286], [0.392, 10.84, 2.99], [0.566, 4.297, 7.175]], "O": [[10.578, 6.162, 6.934], [0.238, 2.914, 0.731], [3.878, 9.602, 5.666], [8.193, 4.996, 7.934], [3.598, 4.549, 2.76], [4.905, 2.85, 9.753], [2.456, 4.265, 8.094], [6.264, 8.188, 3.72], [7.115, 10.438, 8.103], [4.244, 10.207, 8.34], [10.602, 4.523, 9.256], [6.682, 6.952, 1.201], [2.869, 9.05, 0.034], [10.196, 5.865, 0.453], [3.649, 6.968, 6.434], [10.358, 0.932, 4.207], [2.817, 0.687, 4.966], [8.331, 6.426, 4.986], [9.158, 8.572, 7.61], [2.404, 8.374, 8.566], [0.807, 5.189, 2.107], [9.214, 1.321, 10.258], [3.39, 0.702, 10.14], [2.888, 7.13, 3.533], [8.213, 2.021, 1.793], [3.93, 3.268, 5.214], [10.968, 7.567, 9.504], [5.773, 5.274, 4.569], [2.067, 5.162, 10.639], [10.157, 10.711, 1.244], [5.162, 5.506, 10.061], [4.49, 1.565, 2.975], [1.432, 2.389, 6.384], [1.809, 5.046, 5.542], [4.7, 1.404, 7.134], [1.794, 11.005, 7.557], [0.673, 10.14, 9.935], [10.342, 10.985, 7.523], [6.184, 10.765, 4.702], [3.099, 2.827, 0.679], [1.927, 9.538, 3.448], [8.109, 1.131, 5.922], [5.646, 4.395, 7.298], [0.94, 7.816, 1.242], [8.226, 6.995, 9.923], [1.548, 3.042, 3.603], [8.287, 5.088, 2.124], [9.351, 7.736, 1.775], [5.572, 8.44, 9.774], [7.056, 2.394, 8.377], [8.395, 9.596, 10.568], [6.187, 0.54, 0.057], [7.83, 10.616, 2.629], [10.243, 2.642, 7.333], [0.972, 1.941, 9.147], [8.668, 9.316, 5.02], [7.706, 4.066, 10.452], [11.029, 6.851, 3.86], [3.804, 6.896, 0.895], [6.527, 7.64, 7.406], [6.817, 2.765, 4.408], [1.668, 0.732, 1.575], [4.313, 9.966, 2.173], [0.456, 8.631, 5.979], [5.797, 3.837, 1.663]], "Sn": [[8.129, 0.293, 0.639], [9.922, 7.476, 5.46], [2.882, 8.479, 1.952], [4.326, 10.774, 3.979], [5.173, 3.531, 3.552], [1.999, 5.317, 3.634], [7.431, 8.653, 9.011], [9.611, 6.212, 8.713], [8.584, 10.474, 6.742]]}}, "structure_relaxed_by_dft": {"cubic_cell_side_angstrom": 11.043, "positions_angstrom": {"Ga": [[7.583, 3.63, 1.204], [3.502, 0.039, 6.822], [6.189, 4.099, 9.204], [0.362, 4.557, 11.026], [1.683, 2.561, 1.836], [8.361, 6.385, 0.683], [5.394, 7.14, 10.991], [2.681, 10.125, 9.571]], "Ge": [[7.25, 9.569, 3.892], [10.784, 6.671, 2.07], [2.429, 2.369, 4.966], [0.475, 1.313, 7.527]], "In": [[10.321, 8.9, 0.128], [0.376, 9.153, 8.028], [4.546, 8.254, 7.768], [6.983, 6.335, 3.245], [2.36, 8.198, 5.229], [0.182, 0.954, 10.871], [5.605, 0.846, 9.075], [8.407, 1.428, 3.831], [6.941, 5.841, 6.424], [3.732, 4.94, 6.626], [4.243, 0.871, 0.991], [2.88, 2.779, 9.501], [6.413, 2.349, 6.405], [8.979, 2.986, 8.992], [4.039, 4.712, 0.667], [2.022, 7.205, 10.295], [0.387, 10.843, 2.996], [0.577, 4.3, 7.183]], "O": [[10.578, 6.162, 6.931], [0.232, 2.901, 0.735], [3.894, 9.602, 5.661], [8.201, 5.006, 7.927], [3.583, 4.536, 2.762], [4.915, 2.854, 9.768], [2.468, 4.278, 8.107], [6.267, 8.199, 3.718], [7.122, 10.447, 8.11], [4.256, 10.218, 8.353], [10.617, 4.527, 9.259], [6.677, 6.955, 1.206], [2.875, 9.056, 0.039], [10.199, 5.875, 0.437], [3.655, 6.976, 6.44], [10.358, 0.934, 4.21], [2.819, 0.673, 4.955], [8.325, 6.45, 4.987], [9.162, 8.57, 7.605], [2.409, 8.373, 8.569], [0.788, 5.183, 2.108], [9.22, 1.32, 10.26], [3.382, 0.715, 10.148], [2.884, 7.118, 3.528], [8.218, 2.019, 1.794], [3.932, 3.272, 5.212], [10.977, 7.571, 9.504], [5.779, 5.275, 4.568], [2.074, 5.169, 10.65], [10.168, 10.717, 1.243], [5.171, 5.518, 10.065], [4.51, 1.567, 2.983], [1.454, 2.39, 6.4], [1.809, 5.057, 5.551], [4.706, 1.411, 7.133], [1.795, 11.009, 7.562], [0.677, 10.141, 9.943], [10.347, 10.988, 7.52], [6.219, 10.779, 4.71], [3.097, 2.836, 0.676], [1.888, 9.506, 3.446], [8.12, 1.146, 5.934], [5.653, 4.402, 7.301], [0.93, 7.812, 1.242], [8.23, 7.0, 9.918], [1.535, 3.043, 3.616], [8.307, 5.089, 2.133], [9.336, 7.741, 1.777], [5.576, 8.46, 9.778], [7.068, 2.398, 8.387], [8.397, 9.596, 10.574], [6.189, 0.535, 0.069], [7.847, 10.622, 2.62], [10.249, 2.647, 7.329], [0.968, 1.947, 9.154], [8.686, 9.324, 5.022], [7.727, 4.089, 10.458], [11.02, 6.853, 3.868], [3.801, 6.897, 0.909], [6.525, 7.643, 7.415], [6.818, 2.766, 4.407], [1.684, 0.726, 1.592], [4.297, 9.971, 2.194], [0.467, 8.628, 5.99], [5.804, 3.858, 1.665]], "Sn": [[8.137, 0.292, 0.639], [9.927, 7.482, 5.473], [2.871, 8.478, 1.956], [4.364, 10.792, 3.993], [5.178, 3.538, 3.551], [1.986, 5.314, 3.636], [7.437, 8.657, 9.011], [9.622, 6.211, 8.717], [8.587, 10.488, 6.744]]}}, "run_times": ["r²SCAN response to a field in our DFT code, 4 runs (96 to 104 atoms): 25 to 33 s each on one H100."]}